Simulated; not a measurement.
{"material": "amorphous Al₅₄Ba₂₅Si₁₆Sr₅ oxide", "nominal_atomic_percent": {"Al": 22.22, "Ba": 10.29, "O": 58.85, "Si": 6.58, "Sr": 2.06}, "how_its_cells_were_made": "The learned potential PET-MAD-S 1.6 cooled 6 melts of about 99 atoms (starting temperature 3300 to 4200 K) at 73 to 93 K/ps, with its pressure corrected to DFT's, to 45% of their starting temperature, and then to 300 K in a few ps. VASP, in r²SCAN+rVV10 without spin, then relaxed each glass's atoms and volume at 0 K. Springs kept the hot anions from pairing. So fast a quench leaves more disorder than a real glass has, and the composition may really crystallise or unmix.", "cell": "Number 3 of 6. One cell's values scatter about the glass's.", "atoms_in_the_cell": {"Al": 22, "Ba": 10, "O": 59, "Si": 7, "Sr": 2}, "structure": {"method": "A learned potential's quench, last relaxed in r²SCAN+rVV10 by our DFT code.", "cubic_cell_side_angstrom": 11.299, "positions_angstrom": {"Al": [[0.54, 3.66, 7.63], [7.4, 7.53, 1.62], [11.11, 4.25, 4.63], [0.67, 0.55, 7.23], [0.29, 1.06, 1.13], [7.3, 2.77, 4.13], [8.87, 9.17, 0.02], [1.5, 7.99, 11.21], [9.73, 1.28, 8.51], [4.29, 7.12, 1.22], [5.12, 1.66, 6.58], [2.11, 4.96, 5.3], [6.09, 5.52, 10.89], [1.06, 9.9, 2.66], [2.94, 2.21, 8.58], [9.17, 4.81, 6.85], [5.8, 1.26, 2.03], [8.77, 0.96, 0.35], [6.97, 10.32, 1.2], [4.65, 5.06, 3.75], [3.21, 1.25, 0.43], [7.31, 4.71, 2.29]], "Ba": [[4.63, 5.46, 7.48], [2.38, 4.62, 0.07], [2.25, 1.65, 4.01], [3.0, 8.09, 4.85], [8.86, 10.96, 4.05], [3.73, 10.02, 8.96], [6.12, 2.54, 9.93], [9.61, 5.4, 10.49], [0.27, 7.31, 8.06], [7.97, 9.73, 8.05]], "O": [[6.33, 7.71, 7.89], [10.0, 9.39, 10.06], [2.75, 10.43, 3.07], [11.06, 2.07, 7.69], [4.28, 9.44, 6.49], [7.12, 4.47, 0.58], [11.03, 2.96, 3.43], [5.36, 10.81, 2.0], [7.73, 6.31, 2.83], [0.58, 6.6, 10.72], [10.61, 4.88, 7.89], [0.92, 5.53, 4.09], [4.39, 2.03, 1.47], [8.77, 2.23, 5.05], [9.82, 9.23, 5.94], [0.98, 3.65, 5.89], [4.36, 2.76, 7.67], [4.19, 8.55, 2.18], [3.28, 10.74, 0.54], [3.16, 7.41, 11.22], [7.02, 0.95, 0.73], [8.46, 3.44, 2.78], [6.17, 4.07, 3.51], [8.95, 7.59, 0.74], [0.12, 0.21, 10.94], [1.73, 2.0, 1.03], [10.0, 2.0, 1.2], [0.96, 8.64, 1.46], [9.66, 4.93, 5.21], [4.56, 0.58, 5.31], [4.05, 5.68, 2.19], [7.17, 9.54, 10.92], [2.29, 0.82, 7.71], [4.69, 4.72, 10.3], [0.25, 0.1, 2.54], [3.44, 4.07, 4.59], [5.64, 0.19, 7.5], [6.57, 2.5, 5.99], [10.42, 4.67, 1.51], [6.79, 1.31, 3.4], [7.07, 5.62, 9.43], [0.23, 0.02, 5.62], [1.29, 9.3, 9.9], [5.01, 6.36, 4.86], [3.61, 1.56, 10.07], [1.85, 3.57, 8.76], [7.73, 5.82, 6.88], [8.54, 0.81, 7.27], [0.37, 9.09, 4.07], [1.2, 9.14, 6.61], [7.29, 9.06, 2.43], [8.52, 3.3, 7.58], [8.87, 1.42, 9.99], [8.94, 10.65, 1.09], [2.36, 6.09, 6.58], [8.92, 7.31, 8.67], [5.99, 6.97, 0.63], [10.91, 11.06, 8.47], [6.7, 10.02, 5.49]], "Si": [[3.88, 10.1, 1.92], [7.5, 6.68, 8.26], [5.31, 10.57, 6.08], [0.05, 9.64, 5.61], [10.01, 3.32, 2.24], [8.12, 2.17, 6.51], [0.0, 10.31, 9.91]], "Sr": [[10.75, 6.9, 2.55], [7.02, 7.53, 5.02]]}}, "density": {"method": "The volume that VASP's r²SCAN+rVV10 gave after the learned potential's quench.", "known_error": "It was 4% from the measured density (root mean square) in 45 oxide glasses and dense films.", "g_per_cm3": 3.78}, "thermal_conductivity": {"method": "Calculated by the harmonic theory of Allen and Feldman, in r²SCAN+rVV10 without spin, by our plane-wave PAW DFT code. That relaxed the cell's atoms again at its volume, to 0.003 eV/Å, and found its force constants by perturbation theory, at 500 eV and Γ. They were interpolated to 4×4×4 wavevectors, with the long-ranged forces of the Born charges. A mode's diffusivity sums its couplings to the others by the heat flux, and we gave that sum's delta function a Gaussian's standard deviation of 1.2 meV, which is four spacings of the lower half of the modes. The modes have Bose–Einstein statistics, and the structure is frozen at every temperature. Anharmonicity, the long free paths of sound waves, any electrons' heat and a film's interfaces are left out.", "known_error": "It usually reads low, and it failed its check on films. For about 55 bulk oxide glasses at room temperature, it gave a median 0.8 of the measured value, and 0.65 to 1.1 for eight in ten. About a quarter of those were measured as diffusivities, which we multiplied by our own heat capacities. For 19 oxide and nitride films the median was 0.8 too, but that range was 0.5 to 1.6, and it predicted the changes between one laboratory's films no better than assuming none. In–Zn and In–Ga–Zn oxides read 0.45 to 0.75, and no oxide of Hf or Zr could be checked. Other temperatures are nearly unchecked, and the cold values can be much lower still, as Si₃N₄'s was at 100 K.", "at_300_k_w_per_m_k": 0.689, "along_x_y_and_z_at_300_k_w_per_m_k": [0.761, 0.626, 0.68], "by_temperature_w_per_m_k": {"100 K": 0.361, "150 K": 0.489, "200 K": 0.579, "250 K": 0.642, "300 K": 0.689, "400 K": 0.75, "500 K": 0.785, "600 K": 0.807}}, "dielectric_response": {"method": "Perturbation theory in r²SCAN+rVV10 by our DFT code, on a shifted 2×2×2 mesh, with the ions' part from the harmonic modes at Γ. One soft mode can dominate that part in a cell.", "known_error": "These weren't themselves checked against measurements. In 356 oxide cells both constants were a median 2% above those of a method in VASP, whose static constant erred by about 25% against measured oxides. That one was 1.6 to 1.8 times too high for five of nine films with much La or Zr, and only 0.4 to 0.6 of the four highest measured constants, those of Nb₂O₅, SrTa₂O₆, LaLuO₃ and a bismuth borate.", "electronic_dielectric_constant": 2.8, "static_dielectric_constant": 13.5, "mean_born_charges_e": {"Al": 2.56, "Ba": 2.63, "O": -1.83, "Si": 2.94, "Sr": 2.47}}, "run_times": ["r²SCAN+rVV10 relaxation, perturbation theory with a field and Allen–Feldman sums in our DFT code (100 atoms): 458 s on 16 vCPUs (AMD EPYC)."]}